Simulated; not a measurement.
{"formula": "TlICl2", "space_group": "P6_3/mmc", "property": "refractive index and optical absorption", "method": {"name": "r²SCAN+rVV10 by independent particles, moved to HSE06's gap, without excitons, local fields, phonons or spin–orbit coupling", "program": "dft", "known_error": "In our tests on 54 crystals with direct gaps over 1.2 eV, it missed the refractive index measured below the gap by 3% on average, while Abbe numbers were about a quarter too high, and absorption near the edge was often only half the measured."}, "notes": ["Local fields, which are strong in a molecule or a molecular ion, would lower the index most along its bonds, and can halve the birefringence. If p, d or f levels of Tl and I form a band edge, spin–orbit coupling mixes them, which can brighten a weak or forbidden transition, though not one that parity forbids.", "The onsets share the error of HSE06's gap. In our tests on 150 semiconductors to which it gave 1 to 4 eV, HSE06 missed the measured gap by 0.3 eV on average, and was up to about 1 eV too narrow in ionic ones.", "The remaining notes are on the crystal's structure and ground state.", "The gap of a halide in r²SCAN+rVV10 is typically 25 to 35% too narrow, by our tests.", "With spin–orbit coupling a gap in r²SCAN+rVV10 is usually too narrow, so it needn't be nearer the real one than the gap without."], "caution": "Some of these results are doubtful; see the notes after them.", "structure": {"cell": {"a": 4.934, "c": 15.882}, "sites": [["Tl", "2a", 0, 0, 0], ["I", "2c", "1/3", "2/3", 0.25], ["Cl", "4f", "1/3", "2/3", 0.0883]], "relaxed_in": "r²SCAN+rVV10", "starting_structure": "a calculated one from the Alexandria database"}, "values": {"refractive_index_at_long_wavelengths": 1.89, "electronic_permittivity": 3.58, "refractive_index_at_589_nm": 1.97, "refractive_index_at_589_nm_by_polarisation": {"across c": 1.75, "along c": 2.35}, "birefringence_at_long_wavelengths": 0.509, "birefringence_at_589_nm": 0.602, "abbe_number": 15, "onset_of_direct_absorption_at_1_per_μm_eV": 3.37, "onset_above_band_gap_eV": 0.38, "onset_of_direct_absorption_at_10_per_μm_eV": 3.62, "direct_absorption_at_589_nm_per_μm": 0, "efficiency_of_an_ideal_solar_cell_0.5_μm_thick_by_direct_absorption_percent": 1.8}, "ground_state": {"method": "r²SCAN+rVV10", "program": "dft", "energy_above_hull_meV_per_atom": 121, "magnetic_order": "none"}, "notes_on_the_results": {"notes": ["Every transition is moved up by 0.73 eV, which makes the least direct gap 3.12 eV, as in HSE06. The band gap in HSE06 is 2.99 eV, and without phonons nothing is absorbed between the two.", "The transition across r²SCAN+rVV10's least direct gap, at M, is weak: its Kane energy 2|p|²/m is 0.02 eV, as a mean over polarisations (0.00 across c and 0.07 along c). That is summed over the 2 transitions within about 0.03 eV of the lowest. The first transition at that point whose mean Kane energy is 1 eV or more lies 1.55 eV higher.", "The polarisations' onsets lie close together: their spread, from where one reaches 1 per μm to where all do, is 0.05 eV.", "Up to 10 eV, the mean ε₂, smoothed by 0.1 eV, has peaks of 1.0 at 3.7 eV, 9.6 at 5.1 eV, 4.2 at 7.7 eV and 3.4 at 8.8 eV.", "Sunlight (AM1.5G) offers 1.9 mA/cm² above the band gap of 2.99 eV, of which a film 500 nm thick on a mirror, with no reflection at its front, absorbs 0.8 by direct transitions. With only the radiative loss of a perfect absorber with that gap, a film's efficiency would be 1.8%.", "Spin–orbit coupling, which is left out, narrows the least direct gap by 0.15 eV, and may move the onsets by as much.", "The remaining notes are on the crystal's structure and ground state.", "Another structure of this formula, one from Alexandria in space group Pnma, lies 57 meV per atom below the crystal."]}, "run_times": {"this_property": ["HSE06 single point with band energies (8 atoms, 50 k-points, bands at 5 k-points): 11 s on 16 vCPUs (AMD EPYC).", "r²SCAN+rVV10 single point with independent-particle optics (8 atoms, 72 k-points, 100 bands, k·p interpolation between the k-points): 78 s on 4 vCPUs (Intel Xeon).", "r²SCAN+rVV10 single point with independent-particle optics (8 atoms, 72 k-points, 1 k-point for the optics, 19 empty bands): 37 s on 4 vCPUs (Intel Xeon).", "Together these used 11 vCPU-minutes."]}}